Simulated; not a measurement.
{"material": "amorphous Si₀.₆P₀.₄O₂.₂ on monolayer WS₂", "family": "amorphous insulators on monolayer channels", "design": {"channel": "WS2", "host": "Si", "guest": "P", "share": 0.4, "nitrogen": 0}, "what": "one periodic stack of amorphous Si₀.₆P₀.₄O₂.₂ and monolayer WS₂, with two interfaces", "formula": "W12H8O92P16S24Si24", "method": "A stack is periodic, with one perfect trigonal prismatic sheet of 12 formula units between the two faces of a film of the insulator. The film was melted and quenched alone by the learned potential PET-MAD, with every mass set to 25 u, and four hydrogens on each face, which extra anions balance (two H₂O in an oxide). Restraints kept it within 21 Å, the anions apart, and each hydrogen on an anion near its face. That potential, with D3's dispersion, laid the sheet on the film and set the stack's height. Then r²SCAN+rVV10 relaxed its atoms for up to about eight steps at Γ, and r²SCAN at one other k-point lined up the sheet and the film's middle by the potentials at their atoms. The insulator's edges are medians over 6 cells of the glass alone, which PET-MAD quenched and r²SCAN relaxed. They are from PBE0 with 1/ε∞ of exact exchange, in one snapshot of PET-MAD's zero-point and 300 K vibrations. The sheet is cut from the 2H crystal, as r²SCAN+rVV10 relaxes that. Its edges are the free sheet's in HSE06, each moved as spin–orbit coupling moves r²SCAN's. The code is our DFT code, but for the crystal, the spin–orbit shifts and the glass's ε∞, which are VASP's.", "check_against_measurements": {"summary": "This method failed its check, against 20 barriers for holes by photoemission on MoS₂ and WS₂ of one or more layers. A change of insulator was 1.31 eV off (root mean square), where 0.5 was allowed and predicting no change gives 1.28. The values were 1.0 eV off, and the worst, one each of TiO₂ and ZnO, 2.5 eV. Three changes of channel on silica were 0.95 eV off, against 0.57. Six conduction edges by internal photoemission were from 0.4 eV too low to 1.4 eV too high. These figures are from before hydrogen was tethered to the anions in the melt. The channel's gap, which the barrier for electrons subtracts, is unchecked, as are the density, the permittivity and the bonds.", "properties": {}}, "caveats": ["The barriers rest on the dipoles of the film's faces, which the potential and the assumed amount of hydrogen set, and the standard errors leave that out. The potential feels no long-range field, and nothing keeps a film unpolarised. So a stack's barriers are for the film's middle, between faces whose own can differ by 2 eV. An insulator that is grown on a sheet may meet it quite differently, and its screening of the sheet's gap isn't included.", "A stack has a gap if r²SCAN gives it over 0.3 eV at its one k-point. The others are averaged in, and the mean is unsound if they are the majority.", "By our own rule, a cell is partly crystallised if its cations' strongest Bragg peak is over half a perfect crystal's. Glassy ones have 0.15 to 0.4 of it, and some lie between.", "The hybrid's gaps of these glasses can miss those of real films by about 2 eV either way. Silica's is 9.9 eV against a measured 8.9 (Afanas'ev and Stesmans, 2000).", "The quick quench leaves defects in some films, such as molecules of water, or silicon with under four anions."], "against_photoemission": "This very pair wasn't compared. In the check's SiO₂ on monolayer WS₂, the barrier for holes is 0.97 eV above one group's measured value. In the check's SiO₂ on multilayer WS₂, the insulator's conduction edge over the channel's valence edge is 0.59 eV above one group's measured value, and the barrier for holes is 0.85 eV above one group's measured value. This design may miss by another amount.", "this_stack": {"electron_barrier_ev": 3.355, "hole_barrier_ev": 4.324, "r2scan_gap_at_one_k_point_ev": 0.162}, "mean_of_all_stacks": {"electron_barrier_ev": 2.671, "hole_barrier_ev": 4.995, "percent_with_a_gap": 56.25}, "partly_crystallised": false, "strongest_bragg_peak_of_the_cations": 0.267, "closest_pair_across_without_hydrogen": {"atoms": "S–O", "angstrom": 2.59}, "hydrogens_on_no_anion": 0, "oxygens_with_two_or_more_hydrogens": 2, "silicons_with_under_four_anions": 0, "quench_ps": 14.4, "structure_from_learned_potential": {"lattice_angstrom": [[10.97, 0.0, 0.0], [-5.485, 9.5, 0.0], [0.0, 0.0, 27.574]], "sites_fractional": [["W", 0.1888, 0.6734, 0.0574], ["S", 0.854, 0.3394, 0.9989], ["S", 0.8539, 0.341, 0.1105], ["W", 0.3546, 0.0074, 0.0581], ["S", 0.0235, 0.6758, 0.0006], ["S", 0.0194, 0.6712, 0.1133], ["W", 0.1879, 0.1738, 0.0582], ["S", 0.8544, 0.8405, 0.0014], ["S", 0.8547, 0.8402, 0.1147], ["W", 0.3545, 0.5068, 0.0578], ["S", 0.0215, 0.1723, 0.0008], ["S", 0.0219, 0.1761, 0.1145], ["W", 0.521, 0.8404, 0.0584], ["S", 0.1893, 0.5076, 0.0005], ["S", 0.1862, 0.5054, 0.114], ["W", 0.5209, 0.3411, 0.0572], ["S", 0.1885, 0.0077, 0.0013], ["S", 0.188, 0.0074, 0.1147], ["W", 0.6876, 0.6737, 0.0579], ["S", 0.3528, 0.3394, 0.0013], ["S", 0.3553, 0.3412, 0.1144], ["W", 0.8546, 0.0074, 0.0581], ["S", 0.5216, 0.6752, 0.0021], ["S", 0.5207, 0.6728, 0.115], ["W", 0.6865, 0.1734, 0.0563], ["S", 0.3556, 0.8412, 0.0016], ["S", 0.3535, 0.8403, 0.1148], ["W", 0.8534, 0.5068, 0.0555], ["S", 0.519, 0.173, 0.0003], ["S", 0.5227, 0.1763, 0.1136], ["W", 0.0215, 0.8411, 0.0577], ["S", 0.6858, 0.5083, 0.9998], ["S", 0.6896, 0.5071, 0.1127], ["W", 0.0215, 0.3399, 0.0564], ["S", 0.6871, 0.0049, 0.0011], ["S", 0.6879, 0.0098, 0.1144], ["O", 0.9311, 0.333, 0.6801], ["O", 0.9459, 0.9786, 0.7836], ["Si", 0.2715, 0.0661, 0.7313], ["O", 0.7362, 0.6235, 0.5044], ["P", 0.2447, 0.2177, 0.5251], ["O", 0.4587, 0.9078, 0.3828], ["O", 0.5105, 0.3938, 0.4847], ["O", 0.823, 0.4864, 0.8447], ["O", 0.0856, 0.255, 0.8108], ["O", 0.4101, 0.0437, 0.2075], ["O", 0.213, 0.237, 0.3912], ["O", 0.5697, 0.5038, 0.1969], ["O", 0.6596, 0.8565, 0.4989], ["O", 0.9599, 0.8405, 0.7065], ["Si", 0.5294, 0.7083, 0.4793], ["Si", 0.996, 0.8694, 0.764], ["O", 0.1487, 0.4189, 0.4251], ["O", 0.6135, 0.3085, 0.7994], ["O", 0.1642, 0.5207, 0.6369], ["O", 0.8275, 0.0942, 0.8362], ["O", 0.4166, 0.7317, 0.4527], ["O", 0.1669, 0.9519, 0.7705], ["O", 0.8424, 0.0442, 0.5667], ["O", 0.5897, 0.0594, 0.7979], ["O", 0.0523, 0.4712, 0.3396], ["O", 0.4323, 0.4154, 0.6937], ["O", 0.1483, 0.1661, 0.285], ["O", 0.7149, 0.5002, 0.4264], ["Si", 0.8853, 0.0248, 0.4027], ["O", 0.9452, 0.0662, 0.3491], ["P", 0.8429, 0.3494, 0.2181], ["O", 0.09, 0.6398, 0.8233], ["O", 0.048, 0.2426, 0.6187], ["Si", 0.0422, 0.878, 0.4275], ["Si", 0.7304, 0.6443, 0.5627], ["O", 0.4493, 0.0021, 0.6349], ["O", 0.2176, 0.2886, 0.4808], ["Si", 0.3455, 0.8076, 0.4239], ["O", 0.2178, 0.0153, 0.6771], ["P", 0.586, 0.7687, 0.2711], ["O", 0.2599, 0.4642, 0.8557], ["O", 0.6814, 0.0665, 0.3214], ["Si", 0.5815, 0.1753, 0.7639], ["O", 0.8808, 0.0549, 0.2618], ["O", 0.3078, 0.8957, 0.461], ["O", 0.5722, 0.922, 0.5771], ["O", 0.0862, 0.7877, 0.6285], ["Si", 0.881, 0.586, 0.4108], ["P", 0.302, 0.5255, 0.2759], ["O", 0.925, 0.3903, 0.7704], ["O", 0.6881, 0.7238, 0.2605], ["O", 0.1838, 0.5575, 0.2584], ["P", 0.4307, 0.9172, 0.5922], ["P", 0.0392, 0.7197, 0.5761], ["O", 0.8775, 0.6707, 0.5826], ["Si", 0.9934, 0.0409, 0.2965], ["O", 0.4553, 0.6025, 0.5248], ["O", 0.4656, 0.5154, 0.9095], ["O", 0.3307, 0.7481, 0.6002], ["O", 0.0832, 0.7091, 0.2967], ["O", 0.6146, 0.9091, 0.2451], ["Si", 0.0146, 0.7842, 0.3288], ["O", 0.9142, 0.7305, 0.797], ["P", 0.6263, 0.5234, 0.4649], ["P", 0.6767, 0.3549, 0.8519], ["O", 0.06, 0.6033, 0.5631], ["O", 0.6014, 0.9502, 0.8833], ["O", 0.8851, 0.1541, 0.743], ["P", 0.3065, 0.3546, 0.7232], ["P", 0.2876, 0.2534, 0.2528], ["O", 0.1473, 0.9841, 0.4668], ["Si", 0.7384, 0.0628, 0.2669], ["Si", 0.9923, 0.0936, 0.5917], ["O", 0.587, 0.3777, 0.8857], ["O", 0.434, 0.6622, 0.2518], ["O", 0.2597, 0.1855, 0.2039], ["O", 0.7432, 0.1934, 0.2395], ["O", 0.9813, 0.8861, 0.2955], ["O", 0.414, 0.2868, 0.2808], ["Si", 0.0619, 0.9008, 0.6591], ["O", 0.1721, 0.3522, 0.7023], ["O", 0.319, 0.5188, 0.3281], ["P", 0.1432, 0.2737, 0.4281], ["Si", 0.0934, 0.5121, 0.3952], ["O", 0.7055, 0.2251, 0.7227], ["O", 0.9811, 0.1663, 0.4369], ["Si", 0.9384, 0.1169, 0.7941], ["Si", 0.6053, 0.9368, 0.3591], ["O", 0.9637, 0.3513, 0.1927], ["Si", 0.0539, 0.5493, 0.2898], ["O", 0.943, 0.4811, 0.4177], ["O", 0.5892, 0.5089, 0.5828], ["P", 0.402, 0.5897, 0.8799], ["O", 0.2063, 0.6778, 0.3999], ["O", 0.9071, 0.9009, 0.423], ["O", 0.1096, 0.8848, 0.3739], ["O", 0.37, 0.9435, 0.5458], ["O", 0.3692, 0.6829, 0.9082], ["O", 0.7449, 0.3838, 0.1921], ["Si", 0.9518, 0.6496, 0.8382], ["O", 0.7183, 0.9712, 0.4028], ["O", 0.9969, 0.9774, 0.6258], ["Si", 0.6781, 0.0828, 0.8476], ["P", 0.3245, 0.6404, 0.6394], ["O", 0.1076, 0.8492, 0.5411], ["O", 0.2445, 0.1986, 0.7394], ["O", 0.4331, 0.1134, 0.7387], ["P", 0.2457, 0.3381, 0.8233], ["O", 0.9025, 0.4495, 0.2646], ["O", 0.321, 0.4251, 0.7751], ["O", 0.2774, 0.3997, 0.2434], ["O", 0.7043, 0.2337, 0.8702], ["O", 0.0974, 0.1211, 0.5461], ["O", 0.7143, 0.777, 0.5794], ["O", 0.8849, 0.6469, 0.3566], ["O", 0.3202, 0.1333, 0.5222], ["O", 0.304, 0.2562, 0.8438], ["O", 0.5829, 0.6279, 0.4419], ["O", 0.5013, 0.6635, 0.835], ["O", 0.105, 0.6882, 0.7329], ["O", 0.3965, 0.563, 0.6151], ["O", 0.5766, 0.7972, 0.3269], ["P", 0.1523, 0.6267, 0.7709], ["O", 0.3778, 0.6952, 0.6874], ["O", 0.9743, 0.7333, 0.8884], ["Si", 0.4428, 0.5029, 0.5697], ["O", 0.973, 0.7166, 0.4465], ["Si", 0.25, 0.9541, 0.506], ["O", 0.3203, 0.3383, 0.5621], ["Si", 0.0818, 0.3632, 0.6576], ["P", 0.8663, 0.2849, 0.7314], ["Si", 0.6964, 0.9014, 0.5553], ["H", 0.4852, 0.1082, 0.2285], ["H", 0.3487, 0.0849, 0.2064], ["H", 0.6188, 0.5818, 0.2198], ["H", 0.6036, 0.44, 0.2054], ["H", 0.5522, 0.7647, 0.8398], ["H", 0.5041, 0.8957, 0.8935], ["H", 0.0024, 0.7035, 0.9171], ["H", 0.5059, 0.4587, 0.8948]]}, "structure_after_r2scan": {"lattice_angstrom": [[10.97, 0.0, 0.0], [-5.485, 9.5, 0.0], [0.0, 0.0, 27.574]], "sites_fractional": [["W", 0.2449, 0.6925, 0.0543], ["S", 0.9102, 0.359, 0.9957], ["S", 0.9096, 0.3602, 0.1077], ["W", 0.4114, 0.0269, 0.0538], ["S", 0.0794, 0.6944, 0.9972], ["S", 0.0768, 0.6925, 0.1101], ["W", 0.2428, 0.192, 0.0545], ["S", 0.9104, 0.8606, 0.9977], ["S", 0.9109, 0.859, 0.1111], ["W", 0.411, 0.5256, 0.0547], ["S", 0.0767, 0.1922, 0.9975], ["S", 0.0776, 0.1943, 0.1111], ["W", 0.577, 0.8597, 0.0548], ["S", 0.2452, 0.5262, 0.9976], ["S", 0.2432, 0.5253, 0.1111], ["W", 0.5762, 0.3592, 0.0539], ["S", 0.2438, 0.0266, 0.9971], ["S", 0.2444, 0.0261, 0.1103], ["W", 0.7434, 0.6918, 0.0541], ["S", 0.4091, 0.3583, 0.9979], ["S", 0.4099, 0.358, 0.1113], ["W", 0.9115, 0.0268, 0.0549], ["S", 0.5769, 0.6938, 0.9984], ["S", 0.5778, 0.6922, 0.1112], ["W", 0.7427, 0.1924, 0.0535], ["S", 0.4109, 0.8589, 0.998], ["S", 0.4104, 0.8605, 0.1113], ["W", 0.9105, 0.5264, 0.0528], ["S", 0.5766, 0.1925, 0.9963], ["S", 0.5762, 0.1923, 0.1099], ["W", 0.0777, 0.8607, 0.0539], ["S", 0.7424, 0.5261, 0.9963], ["S", 0.7443, 0.5261, 0.1089], ["W", 0.0761, 0.3597, 0.0538], ["S", 0.7447, 0.0256, 0.998], ["S", 0.7439, 0.0272, 0.1112], ["O", 0.9081, 0.3184, 0.682], ["O", 0.9415, 0.9876, 0.7894], ["Si", 0.2612, 0.0658, 0.7344], ["O", 0.7158, 0.6142, 0.5087], ["P", 0.2214, 0.2063, 0.5245], ["O", 0.4363, 0.9014, 0.3855], ["O", 0.4912, 0.3844, 0.4889], ["O", 0.8151, 0.5049, 0.8477], ["O", 0.0701, 0.2616, 0.8193], ["O", 0.4248, 0.0806, 0.201], ["O", 0.187, 0.2193, 0.3901], ["O", 0.6075, 0.5201, 0.1952], ["O", 0.6406, 0.8455, 0.5004], ["O", 0.9494, 0.853, 0.7096], ["Si", 0.5097, 0.6979, 0.4807], ["Si", 0.9864, 0.8777, 0.7673], ["O", 0.1279, 0.4051, 0.4248], ["O", 0.6097, 0.3169, 0.8033], ["O", 0.1386, 0.5165, 0.641], ["O", 0.8096, 0.0847, 0.8427], ["O", 0.3985, 0.7217, 0.4532], ["O", 0.1566, 0.951, 0.7733], ["O", 0.8193, 0.0337, 0.5686], ["O", 0.5793, 0.0654, 0.8063], ["O", 0.0314, 0.4587, 0.3405], ["O", 0.4143, 0.4115, 0.6951], ["O", 0.122, 0.1508, 0.2836], ["O", 0.6965, 0.4874, 0.4313], ["Si", 0.8624, 0.0107, 0.4032], ["O", 0.9222, 0.0517, 0.3496], ["P", 0.8343, 0.3278, 0.2171], ["O", 0.0813, 0.6413, 0.82], ["O", 0.0261, 0.2435, 0.615], ["Si", 0.0196, 0.8646, 0.4283], ["Si", 0.7057, 0.6351, 0.5669], ["O", 0.4272, 0.988, 0.6376], ["O", 0.1996, 0.2768, 0.4793], ["Si", 0.3236, 0.7964, 0.4258], ["O", 0.209, 0.0157, 0.6799], ["P", 0.5633, 0.7542, 0.2747], ["O", 0.2673, 0.4806, 0.8552], ["O", 0.6581, 0.0529, 0.3224], ["Si", 0.5701, 0.1771, 0.7706], ["O", 0.8544, 0.038, 0.2627], ["O", 0.2821, 0.878, 0.4645], ["O", 0.5481, 0.9144, 0.5762], ["O", 0.0679, 0.7904, 0.6307], ["Si", 0.8602, 0.573, 0.4132], ["P", 0.2812, 0.5101, 0.2762], ["O", 0.9127, 0.3976, 0.7703], ["O", 0.6713, 0.7149, 0.268], ["O", 0.168, 0.5502, 0.2599], ["P", 0.4071, 0.9058, 0.594], ["P", 0.0148, 0.7161, 0.5797], ["O", 0.8535, 0.6658, 0.5878], ["Si", 0.9682, 0.025, 0.2968], ["O", 0.4337, 0.5932, 0.5265], ["O", 0.476, 0.5302, 0.9077], ["O", 0.3108, 0.7365, 0.6014], ["O", 0.056, 0.6922, 0.2973], ["O", 0.589, 0.8916, 0.2471], ["Si", 0.9897, 0.7685, 0.3301], ["O", 0.9044, 0.737, 0.7992], ["P", 0.6079, 0.5132, 0.4689], ["P", 0.6761, 0.3664, 0.8554], ["O", 0.0365, 0.5996, 0.5677], ["O", 0.5834, 0.9928, 0.8996], ["O", 0.8722, 0.1563, 0.7499], ["P", 0.2855, 0.3479, 0.7232], ["P", 0.2574, 0.2383, 0.2502], ["O", 0.1261, 0.9729, 0.4668], ["Si", 0.7125, 0.0468, 0.2677], ["Si", 0.9727, 0.0904, 0.5914], ["O", 0.5812, 0.3773, 0.8904], ["O", 0.4166, 0.6432, 0.2528], ["O", 0.2321, 0.1729, 0.2011], ["O", 0.7196, 0.1777, 0.2395], ["O", 0.9577, 0.8709, 0.2966], ["O", 0.387, 0.2714, 0.2768], ["Si", 0.0508, 0.9072, 0.6619], ["O", 0.1491, 0.3338, 0.6995], ["O", 0.2963, 0.4966, 0.3281], ["P", 0.1207, 0.2592, 0.4272], ["Si", 0.0732, 0.5003, 0.3961], ["O", 0.6888, 0.22, 0.7277], ["O", 0.959, 0.153, 0.4374], ["Si", 0.9257, 0.1207, 0.8013], ["Si", 0.5806, 0.9257, 0.361], ["O", 0.9532, 0.3149, 0.1967], ["Si", 0.0335, 0.535, 0.2902], ["O", 0.9238, 0.4691, 0.4194], ["O", 0.5638, 0.4988, 0.5861], ["P", 0.423, 0.602, 0.8726], ["O", 0.1866, 0.6658, 0.4009], ["O", 0.8842, 0.8869, 0.4238], ["O", 0.0864, 0.8691, 0.3748], ["O", 0.3394, 0.9309, 0.5495], ["O", 0.4126, 0.7194, 0.8937], ["O", 0.7519, 0.372, 0.1862], ["Si", 0.951, 0.6602, 0.839], ["O", 0.6954, 0.9576, 0.4037], ["O", 0.9881, 0.9854, 0.6281], ["Si", 0.67, 0.0937, 0.8562], ["P", 0.3013, 0.6287, 0.6409], ["O", 0.078, 0.8407, 0.5426], ["O", 0.2298, 0.1956, 0.7421], ["O", 0.4224, 0.1164, 0.7446], ["P", 0.2343, 0.3457, 0.8239], ["O", 0.8869, 0.4297, 0.2634], ["O", 0.2894, 0.4231, 0.7729], ["O", 0.2504, 0.385, 0.2421], ["O", 0.7222, 0.2581, 0.8715], ["O", 0.0722, 0.1121, 0.5446], ["O", 0.6868, 0.767, 0.5826], ["O", 0.861, 0.6326, 0.359], ["O", 0.2955, 0.1205, 0.5234], ["O", 0.2993, 0.267, 0.8418], ["O", 0.5649, 0.6163, 0.4445], ["O", 0.5148, 0.6349, 0.8252], ["O", 0.0856, 0.6859, 0.7295], ["O", 0.3611, 0.5418, 0.6157], ["O", 0.5425, 0.7822, 0.3295], ["P", 0.1315, 0.6206, 0.7666], ["O", 0.3627, 0.6839, 0.6881], ["O", 0.9933, 0.7492, 0.8886], ["Si", 0.4173, 0.4901, 0.5707], ["O", 0.9527, 0.7046, 0.4485], ["Si", 0.2237, 0.941, 0.5078], ["O", 0.296, 0.3261, 0.5617], ["Si", 0.058, 0.3543, 0.6575], ["P", 0.8502, 0.2822, 0.7347], ["Si", 0.6732, 0.8919, 0.5568], ["H", 0.5056, 0.1594, 0.2158], ["H", 0.3517, 0.1072, 0.2024], ["H", 0.6399, 0.5887, 0.2217], ["H", 0.6528, 0.4638, 0.2001], ["H", 0.5571, 0.7306, 0.8123], ["H", 0.5174, 0.89, 0.8964], ["H", 0.0623, 0.7477, 0.9099], ["H", 0.514, 0.4673, 0.8958]]}, "definitions": "The barrier for holes is the channel's valence edge less the insulator's, and that for electrons is the insulator's conduction edge less the channel's. By our own rule, the glass's valence edge passes over one filled level for every 20 anions, which in oxides usually puts it 0.2 to 0.7 eV under the highest, and with nitrogen can put it further. Its conduction edge passes over up to as many empty levels that are spread over fewer than ten atoms.", "run_times": ["r²SCAN and HSE06 on the channel in our DFT code, 2 runs (3 to 12 atoms): 22 to 28 s each on 16 vCPUs (AMD EPYC, Intel Xeon).", "melt, quench and vibrations of the glass with PET-MAD, 6 runs (112 atoms): 1,747 to 2,928 s each on 4 vCPUs (AMD EPYC).", "r²SCAN relaxation of the glass in our DFT code, 6 runs (112 atoms): 203 to 771 s each on 16 vCPUs (AMD EPYC, Intel Xeon).", "levels of the glass in our DFT code, once with HSE06 and twice with dielectric-dependent PBE0, 6 runs (112 atoms): 220 to 717 s each on 16 vCPUs (AMD EPYC, Intel Xeon).", "melt and quench of the film with PET-MAD, 16 runs (140 atoms): 918 to 2,385 s each on 4 vCPUs (AMD EPYC, Intel Xeon).", "relaxation of the sheet on the film with PET-MAD and D3, 16 runs (176 atoms): 372 to 1,249 s each on 4 vCPUs (AMD EPYC, Intel Xeon).", "r²SCAN+rVV10 relaxation of the stack in our DFT code, 16 runs (176 atoms): 63 to 156 s each on 16 vCPUs (AMD EPYC)."]}